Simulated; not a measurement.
{"material": "amorphous SiO₂/largely crystalline HfO₂ with an oxide layer of 75% Ge and 25% B", "family": "dipole layers between amorphous silica and largely crystalline hafnia", "design": {"dopant": "Ge", "codopant": "B", "share": 25}, "added_cations_1e14_per_cm2": {"B": 1.81, "Ge": 5.44}, "method": "Learned potentials made this structure. NEP89 quenched the two films, and PET-MAD relaxed them, and then, with every mass set to 25 u, melted the middle of the stack at 5000 K, held it at 3200 K for 4.5 ps, cooled it to 1400 K in 9 ps and then to 100 K, and relaxed it. r²SCAN at 500 eV (PAW, Γ point, dipole correction) then relaxed it for up to 12 steps, towards 0.12 eV/Å. Atoms tagged 0 stayed where the potentials put them, and those tagged 2 moved as one body. The undoped stacks' and crystalline oxides' values were calculated beforehand in the DFT code, with the same PAW files. A threshold shift is the vacuum step of a blank, which is the same stack with a layer of HfO₂, less this stack's.", "check_against_measurements": "This method missed its check: for six elements, differences between mean shifts were 0.32 V off, where 0.25 was allowed and predicting no change gives 0.44. That supports a large change's direction, and not its size. The other quantities are unchecked. No measured shift was compared for B. No measured shift was compared for Ge.", "limits": "There is no silicon channel, gate metal or fixed charge, and the layer was put at the interface by hand. The potentials have no explicit long-range electrostatics. PET-MAD's energies favour large dipoles more than r²SCAN's do, so it probably exaggerates differences between layers. The slab's free faces can set its gap. The melt's height is fixed by an assumed volume for each oxide, which the added thickness mostly repeats.", "note": "This is one small glass. Its step scatters from glass to glass by 0.6 to 1.2 V, depending on the layer, so only the mean of many is a prediction. A state's shares are as the DFT code divides it among the atoms, and another division would give other shares.", "zero_of_the_shifts": "The blank only adds HfO₂ to HfO₂, which should shift nothing, yet its vacuum step lies 0.26 ± 0.05 V from that of the stack with no layer, for an unknown cause. So the zero of these shifts is unsure by about that much, and those from the blank were mostly more negative than the measured ones. This layer's mean shift is negative from the blank and positive from the stack with no layer, so the calculation doesn't show which way it moves a threshold.", "threshold_shift_of_all_cells_V": {"mean": -0.161, "standard_error": 0.087, "cells": 124, "mean_from_the_stack_with_no_layer": 0.099}, "r2SCAN": {"vacuum_step_hafnia_less_silica_eV": 0.302, "slab_gap_eV": 3.653, "highest_filled_state_shares": {"O": 0.95, "Si": 0.0, "Hf": 0.03, "Ge": 0.01, "B": 0.0}, "lowest_empty_state_shares": {"O": 0.71, "Si": 0.26, "Hf": 0.0, "Ge": 0.02, "B": 0.0}, "threshold_shift_V": -1.319, "largest_force_left_eV_per_angstrom": 0.102, "dopants": {"B": {"effective_coordination_number": 2.99, "oxygen_bond_angstrom": 1.379, "share_of_its_oxygens_on_Si": 0.0, "share_of_its_oxygens_on_Hf": 0.83}, "Ge": {"effective_coordination_number": 4.18, "oxygen_bond_angstrom": 1.772, "share_of_its_oxygens_on_Si": 0.22, "share_of_its_oxygens_on_Hf": 0.61}}, "Si_O_Si_bridges": 45, "oxygens_on_one_Si": 5, "O_O_bonds": 0}, "structure_from_the_learned_potentials": {"cell_angstrom": [10.5, 10.5, 29.0], "elements": "O Si O O O Si Si Si Si O O Si O O O O Si O O O O O O Si O Si O O O O O Si O O O O Si O O Si O O Si O Si Si O O O Si Si Si Si O Si Si O Si O O O Si Si O O O O O O O O O O Hf O O O Hf Hf Hf O O O Hf O O O O Hf Hf Hf Hf O Hf Hf O O O O O Hf Hf O O O Hf Hf Hf O O O O O O O Hf O O O O O O O Hf O O Hf Hf Hf O O Hf O O O O Hf O O O O O O Hf O O O O Ge O O O Ge O O O O O O O O Ge B B Ge Ge Ge", "tags": "10011101111111000001100011010111011110101011100001010001110100000111000122221112212121111111212211222121222122221112111221121212211122112211221211111111111111111111111", "positions_angstrom": [[2.719, 5.453, 12.414], [4.524, 10.298, 5.8], [1.972, 4.996, 6.346], [3.378, 0.25, 9.636], [4.93, 4.231, 12.402], [4.87, 2.753, 11.697], [3.104, 3.962, 6.916], [10.387, 6.985, 13.641], [5.549, 8.35, 11.302], [0.962, 8.226, 10.336], [9.665, 7.588, 14.916], [1.021, 9.042, 11.758], [3.638, 1.73, 12.007], [10.48, 4.051, 10.399], [4.598, 0.019, 7.438], [3.506, 0.895, 5.137], [0.924, 6.164, 6.811], [7.426, 4.479, 6.193], [9.435, 8.549, 8.51], [3.797, 10.396, 17.911], [4.754, 7.158, 12.105], [1.912, 10.171, 6.742], [0.801, 6.593, 8.38], [9.848, 1.529, 6.144], [0.955, 7.983, 12.951], [8.187, 6.604, 11.365], [3.828, 8.836, 5.576], [8.664, 0.206, 9.766], [4.62, 3.964, 6.249], [1.451, 1.754, 10.605], [4.569, 5.606, 10.258], [10.457, 7.582, 9.294], [3.237, 8.404, 8.094], [6.203, 1.944, 12.041], [2.546, 3.913, 14.768], [0.611, 5.588, 13.927], [2.736, 0.819, 11.013], [7.57, 10.186, 7.393], [6.21, 1.068, 17.356], [2.565, 8.672, 6.62], [10.247, 9.977, 11.712], [9.697, 3.078, 6.551], [0.429, 2.772, 11.352], [7.072, 7.691, 11.096], [4.23, 5.629, 11.863], [2.15, 1.126, 6.02], [9.974, 0.565, 7.457], [9.91, 5.659, 6.427], [6.497, 2.114, 6.78], [4.684, 4.361, 9.259], [7.138, 0.727, 6.21], [9.04, 0.456, 11.347], [8.919, 4.444, 6.899], [8.658, 4.427, 8.518], [4.135, 9.626, 8.723], [9.14, 4.788, 9.974], [5.122, 8.822, 9.78], [1.825, 4.582, 13.508], [6.092, 4.233, 8.395], [2.318, 9.977, 11.842], [2.488, 2.455, 6.916], [8.942, 10.105, 8.276], [6.124, 3.7, 6.852], [1.508, 7.546, 6.137], [8.492, 1.073, 5.365], [9.104, 6.801, 12.62], [5.472, 9.638, 12.259], [9.374, 6.527, 10.06], [3.309, 4.565, 8.381], [6.03, 0.002, 5.264], [0.724, 1.404, 5.287], [4.671, 2.99, 10.097], [3.639, 2.714, 22.045], [5.389, 3.83, 22.326], [0.142, 5.24, 21.845], [5.383, 5.201, 23.795], [1.804, 1.289, 19.858], [7.22, 0.063, 19.463], [7.19, 5.235, 19.788], [7.142, 1.247, 23.436], [7.14, 10.491, 21.854], [4.221, 8.35, 14.689], [1.888, 10.451, 23.808], [5.634, 2.896, 18.265], [7.137, 7.964, 22.037], [5.075, 9.342, 20.095], [1.812, 9.054, 20.14], [7.342, 9.163, 15.37], [7.921, 0.51, 16.003], [3.784, 0.586, 19.738], [10.47, 5.296, 19.781], [0.899, 0.025, 16.414], [3.628, 5.241, 21.845], [4.322, 0.937, 16.258], [8.893, 3.829, 22.329], [8.886, 5.204, 23.796], [3.643, 0.09, 14.644], [5.436, 4.044, 20.196], [8.895, 10.452, 23.806], [5.39, 10.452, 23.809], [5.387, 9.082, 22.336], [1.73, 2.756, 18.276], [3.636, 10.49, 21.852], [2.956, 7.062, 19.352], [0.142, 2.714, 22.047], [3.633, 6.492, 23.43], [1.89, 3.832, 22.333], [0.091, 0.233, 19.633], [0.141, 10.492, 21.848], [0.136, 7.966, 22.04], [5.393, 2.394, 23.856], [1.882, 7.645, 23.86], [7.066, 8.542, 18.933], [10.359, 3.912, 18.281], [2.279, 1.602, 16.627], [3.641, 1.245, 23.436], [8.39, 10.139, 17.779], [0.6, 7.186, 19.183], [7.482, 3.764, 18.399], [1.892, 2.394, 23.863], [5.387, 7.642, 23.858], [8.451, 7.01, 17.109], [5.695, 1.377, 19.815], [7.134, 6.495, 23.425], [8.535, 2.367, 16.532], [7.132, 5.24, 21.841], [3.727, 5.168, 19.448], [8.888, 9.082, 22.332], [0.142, 1.243, 23.436], [2.051, 9.122, 15.542], [3.692, 2.555, 18.872], [9.139, 8.2, 18.499], [7.144, 2.715, 22.042], [8.883, 7.644, 23.857], [4.9, 4.82, 17.819], [1.849, 4.283, 20.078], [1.885, 9.082, 22.333], [3.635, 7.965, 22.046], [4.669, 2.926, 16.276], [2.462, 4.551, 17.539], [1.886, 5.202, 23.807], [8.891, 2.395, 23.863], [9.02, 9.439, 20.228], [0.136, 6.496, 23.43], [7.963, 0.033, 12.441], [0.322, 9.44, 18.035], [8.893, 4.15, 20.356], [0.124, 1.481, 17.942], [3.622, 4.386, 16.194], [7.916, 5.012, 11.043], [6.622, 6.63, 15.039], [5.483, 6.503, 19.798], [8.01, 7.607, 15.546], [6.28, 0.921, 14.661], [4.088, 5.799, 15.325], [9.828, 0.216, 15.358], [1.095, 3.371, 12.67], [9.523, 1.994, 11.551], [8.745, 6.531, 19.67], [4.909, 7.85, 17.286], [8.768, 1.528, 19.562], [5.395, 8.016, 18.939], [3.259, 9.3, 14.942], [1.818, 7.799, 19.523], [6.363, 0.466, 12.994], [5.056, 7.186, 15.66], [9.033, 2.687, 18.14]]}, "structure_after_r2SCAN": {"cell_angstrom": [10.5, 10.5, 29.0], "elements": "O Si O O O Si Si Si Si O O Si O O O O Si O O O O O O Si O Si O O O O O Si O O O O Si O O Si O O Si O Si Si O O O Si Si Si Si O Si Si O Si O O O Si Si O O O O O O O O O O Hf O O O Hf Hf Hf O O O Hf O O O O Hf Hf Hf Hf O Hf Hf O O O O O Hf Hf O O O Hf Hf Hf O O O O O O O Hf O O O O O O O Hf O O Hf Hf Hf O O Hf O O O O Hf O O O O O O Hf O O O O Ge O O O Ge O O O O O O O O Ge B B Ge Ge Ge", "tags": "10011101111111000001100011010111011110101011100001010001110100000111000122221112212121111111212211222121222122221112111221121212211122112211221211111111111111111111111", "positions_angstrom": [[2.69, 5.478, 12.303], [4.524, 10.298, 5.8], [1.972, 4.996, 6.346], [3.365, 0.253, 9.618], [4.916, 4.249, 12.37], [4.853, 2.769, 11.672], [3.104, 3.962, 6.916], [10.41, 7.022, 13.622], [5.56, 8.374, 11.298], [0.994, 8.271, 10.284], [9.717, 7.713, 14.864], [1.017, 9.06, 11.727], [3.609, 1.764, 11.98], [10.462, 4.06, 10.397], [4.598, 0.019, 7.438], [3.506, 0.895, 5.137], [0.924, 6.164, 6.811], [7.426, 4.479, 6.193], [9.435, 8.549, 8.51], [3.864, 10.624, 17.751], [4.765, 7.172, 12.074], [1.912, 10.171, 6.742], [0.801, 6.593, 8.38], [9.848, 1.529, 6.144], [0.989, 7.961, 12.872], [8.184, 6.626, 11.38], [3.828, 8.836, 5.576], [8.668, 0.234, 9.745], [4.62, 3.964, 6.249], [1.444, 1.786, 10.561], [4.594, 5.627, 10.233], [10.467, 7.592, 9.294], [3.237, 8.404, 8.094], [6.178, 1.937, 11.956], [2.642, 4.036, 14.679], [0.619, 5.619, 13.906], [2.72, 0.849, 10.986], [7.57, 10.186, 7.393], [6.305, 1.294, 17.27], [2.565, 8.672, 6.62], [10.198, 9.929, 11.683], [9.697, 3.078, 6.551], [0.431, 2.786, 11.349], [7.088, 7.722, 11.087], [4.228, 5.652, 11.837], [2.15, 1.126, 6.02], [9.974, 0.565, 7.457], [9.91, 5.659, 6.427], [6.497, 2.114, 6.78], [4.685, 4.373, 9.254], [7.138, 0.727, 6.21], [9.034, 0.463, 11.336], [8.919, 4.444, 6.899], [8.658, 4.427, 8.518], [4.135, 9.626, 8.723], [9.13, 4.808, 9.976], [5.137, 8.836, 9.763], [1.835, 4.635, 13.453], [6.092, 4.233, 8.395], [2.286, 10.027, 11.828], [2.488, 2.455, 6.916], [8.942, 10.105, 8.276], [6.124, 3.7, 6.852], [1.508, 7.546, 6.137], [8.492, 1.073, 5.365], [9.112, 6.814, 12.619], [5.458, 9.668, 12.235], [9.39, 6.542, 10.066], [3.309, 4.565, 8.381], [6.03, 0.002, 5.264], [0.724, 1.404, 5.287], [4.646, 3.0, 10.073], [3.686, 2.999, 21.832], [5.437, 4.116, 22.113], [0.19, 5.526, 21.631], [5.43, 5.486, 23.582], [1.837, 1.572, 19.658], [7.236, 0.349, 19.235], [7.249, 5.536, 19.582], [7.189, 1.532, 23.223], [7.187, 10.776, 21.641], [4.042, 8.426, 14.462], [1.936, 10.736, 23.595], [5.688, 3.146, 18.12], [7.184, 8.25, 21.824], [5.07, 9.601, 19.888], [1.863, 9.338, 19.917], [7.465, 9.465, 15.002], [7.991, 0.785, 15.83], [3.811, 0.862, 19.57], [10.533, 5.565, 19.578], [0.906, 0.316, 16.217], [3.675, 5.526, 21.632], [4.391, 1.142, 16.119], [8.94, 4.114, 22.116], [8.933, 5.489, 23.583], [3.795, 0.238, 14.504], [5.484, 4.336, 19.974], [8.942, 10.737, 23.593], [5.437, 10.737, 23.596], [5.434, 9.367, 22.123], [1.779, 3.014, 18.066], [3.684, 10.775, 21.639], [3.045, 7.384, 19.079], [0.189, 2.999, 21.834], [3.68, 6.778, 23.217], [1.937, 4.117, 22.12], [0.14, 0.494, 19.427], [0.188, 10.777, 21.635], [0.183, 8.251, 21.827], [5.44, 2.679, 23.643], [1.929, 7.93, 23.646], [7.096, 8.826, 18.812], [10.409, 4.189, 18.064], [2.354, 1.82, 16.448], [3.688, 1.53, 23.223], [8.424, 10.349, 17.53], [0.673, 7.45, 18.974], [7.523, 4.051, 18.199], [1.94, 2.679, 23.65], [5.435, 7.927, 23.645], [8.293, 7.331, 16.946], [5.714, 1.651, 19.666], [7.182, 6.78, 23.212], [8.571, 2.649, 16.329], [7.18, 5.525, 21.627], [3.765, 5.456, 19.24], [8.935, 9.367, 22.119], [0.189, 1.528, 23.223], [1.992, 9.436, 15.261], [3.733, 2.815, 18.676], [9.167, 8.463, 18.297], [7.191, 3.0, 21.829], [8.93, 7.929, 23.644], [4.934, 5.077, 17.597], [1.899, 4.568, 19.869], [1.933, 9.367, 22.12], [3.682, 8.25, 21.833], [4.776, 3.125, 16.132], [2.519, 4.81, 17.346], [1.934, 5.487, 23.594], [8.938, 2.68, 23.65], [9.079, 9.711, 20.0], [0.183, 6.781, 23.217], [7.923, 0.058, 12.384], [0.354, 9.703, 17.82], [8.952, 4.419, 20.134], [0.164, 1.752, 17.74], [3.747, 4.596, 16.062], [7.903, 5.043, 11.029], [6.642, 6.96, 14.715], [5.528, 6.774, 19.524], [8.013, 7.887, 15.339], [6.274, 1.156, 14.578], [4.23, 5.928, 15.072], [9.874, 0.543, 15.119], [1.104, 3.394, 12.655], [9.544, 1.985, 11.561], [8.814, 6.795, 19.455], [5.068, 8.163, 16.992], [8.79, 1.781, 19.324], [5.418, 8.308, 18.702], [3.24, 9.501, 14.738], [1.884, 8.088, 19.284], [6.344, 0.497, 12.979], [5.067, 7.401, 15.405], [9.065, 2.985, 17.942]]}, "run_times": ["melt and quench of 2 cells with the learned potential PET-MAD, 64 runs (167 atoms): 2,628 to 5,734 s each on 4 vCPUs (AMD EPYC, Intel Xeon).", "r²SCAN relaxation, 127 runs (167 atoms): 89 to 947 s each on 16 vCPUs (AMD EPYC, Intel Xeon).", "HSE06 single point, 4 runs (167 atoms): 550 to 1,149 s each on 16 vCPUs (AMD EPYC, Intel Xeon)."]}